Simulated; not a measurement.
{"formula": "CaGe(SO4)3", "space_group": "R3c", "property": "band gap", "method": {"name": "HSE06, without phonons or spin–orbit coupling, but for the values that name the coupling", "program": "dft"}, "caution": "The crystal's structure or ground state is in some doubt; see the notes after the results.", "structure": {"cell": {"a": 8.476, "c": 21.963}, "sites": [["Ca", "6a", 0, 0, -0.001], ["Ge", "6a", 0, 0, 0.2189], ["S", "18b", 0.0976, 0.3621, 0.2888], ["O", "18b", 0.0347, 0.2869, 0.9809], ["O", "18b", 0.1233, 0.2034, 0.2712], ["O", "18b", 0.1349, 0.482, 0.238], ["O", "18b", 0.2439, 0.4512, 0.3381]], "relaxed_in": "r²SCAN", "starting_structure": "a calculated one from the Materials Project"}, "values": {"band_gap_eV": 4.7, "gap_type": "direct", "valence_top_at": "Γ", "conduction_bottom_at": "Γ", "least_direct_gap_eV": 4.7, "band_gap_with_spin_orbit_eV": 4.7}, "ground_state": {"method": "r²SCAN", "program": "dft", "energy_above_hull_meV_per_atom": 4, "band_gap_eV": 3.48, "magnetic_order": "none"}, "notes_on_the_results": {"notes": ["Spin–orbit coupling doesn't change the gap in r²SCAN on this structure, and so is taken not to change HSE06's.", "The remaining notes are on the crystal's structure and ground state.", "The crystal's relaxation moved far from the starting structure."], "on_the_method": {"known_error": "In our tests on crystals other than halides to which it gave 4 to 6 eV, HSE06 missed 14 measured band gaps by 0.4 eV on average, nearly always too narrow, and 28 edges of absorption by as much, either way."}}, "run_times": {"this_property": ["HSE06 single point with band energies (34 atoms, 16 k-points, bands at 2 k-points): 30 s on 16 vCPUs (AMD EPYC).", "r²SCAN+SOC single point with band energies (34 atoms, 3×3×3 k-mesh, with a search for the band edges over many further k-points): 1.8 min on 16 vCPUs (AMD EPYC).", "Together these used 36 vCPU-minutes.", "Of these, the runs added for a study of the band edges with spin–orbit coupling (methods run: r²SCAN+SOC) used 28 vCPU-minutes.", "A calculation may also rest on runs that weren't added for it."]}}